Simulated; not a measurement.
{"formula": "Ca5Mg19Si12", "space_group": "P-62m", "property": "Bader charges", "method": {"name": "r²SCAN, with Bader's analysis of the density", "program": "our DFT code", "known_error": "In our tests on over 100 crystals, our DFT code's and VASP's mean charges of an element differed by 0.01 e in the median, and by about 0.3 e at most, in perchlorates, where our DFT code's match a calculation with all the electrons."}, "notes": ["Sites are numbered by element in the order of the structure's list, and are given only where an element's atoms differ by 0.05 e or more.", "A Bader charge is not an oxidation state: in a salt it's usually smaller, and in an alloy it also counts how the atoms share the space.", "Our own script averages the atoms' charges, and gives any maximum of the density on a bond between two like atoms of a non-metal or metalloid to those atoms.", "Electrons between the atoms, as in an electride, count as an atom's unless the density has a maximum there."], "structure": {"cell": {"a": 14.374, "c": 4.29}, "sites": [["Ca", "2c", "1/3", "2/3", 0], ["Ca", "3g", 0.1825, 0, 0.5], ["Mg", "1a", 0, 0, 0], ["Mg", "3f", 0.5514, 0, 0], ["Mg", "3g", 0.7164, 0, 0.5], ["Mg", "6j", 0.175, 0.8001, 0], ["Mg", "6k", 0.1252, 0.4793, 0.5], ["Si", "3f", 0.359, 0, 0], ["Si", "3f", 0.8257, 0, 0], ["Si", "6k", 0.1687, 0.6824, 0.5]], "relaxed_in": "r²SCAN", "starting_structure": "a calculated one from the Open Quantum Materials Database"}, "values": {"mean_charges_e": {"Ca": 1.41, "Mg": 1.53, "Si": -3.01}, "charges_of_unlike_sites_e": {"Mg1": 1.41, "Mg2": 1.55, "Mg3": 1.54, "Mg4": 1.53, "Mg5": 1.53, "Si1": -3.07, "Si2": -2.96, "Si3": -3.01}, "mean_basin_volumes_Å3": {"Ca": 15.8, "Mg": 7.0, "Si": 46.3}}, "ground_state": {"method": "r²SCAN", "program": "our DFT code", "energy_above_hull_meV_per_atom": 39, "magnetic_order": "none"}, "run_times": {"this_property": ["Our DFT code, r²SCAN single point with Bader charges (36 atoms, 192 k-points): 58 s on 16 vCPUs (Intel Xeon)."]}}